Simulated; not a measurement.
{"formula": "C24H20N2O12", "space_group": "P-1", "property": "electric field gradients and quadrupole couplings", "method": {"name": "r²SCAN+rVV10", "program": "dft", "known_error": "In our tests on 74 crystals, 83 quadrupole couplings of various elements lay typically 10% from the measured ones, and within 25% four times in five, though small ones can be far off."}, "notes": ["The gradients are for atoms at rest. Vzz is the tensor's principal value of largest size. A coupling is the size of eQVzz/h, for the isotope's tabulated quadrupole moment Q (Stone, IAEA, INDC(NDS)-0833, 2021). A site's number counts its element's sites in the structure's order.", "Our tests had no ²H, and no ¹⁴N in a molecule. Where water or a CH₃, NH₃ or NH₄ group turns, a measured coupling is an average, and can be far smaller.", "The remaining notes are on the crystal's structure and ground state.", "In a crystal of molecules, the gap in r²SCAN+rVV10 was typically 35 to 45% narrower than by G₀W₀ in our tests."], "caution": "Some of these results are doubtful; see the notes after them.", "structure": {"cell": {"a": 6.342, "b": 9.462, "c": 9.739, "alpha": 66.36, "beta": 89.66, "gamma": 83.45}, "sites": [["C", "2i", 0.0101, 0.1438, 0.005], ["C", "2i", 0.0121, 0.3006, 0.0035], ["C", "2i", 0.1225, 0.9578, 0.8986], ["C", "2i", 0.1306, 0.101, 0.9048], ["C", "2i", 0.2152, 0.6691, 0.4873], ["C", "2i", 0.2378, 0.5306, 0.4678], ["C", "2i", 0.2568, 0.9204, 0.7866], ["C", "2i", 0.2803, 0.8004, 0.3753], ["C", "2i", 0.3195, 0.5245, 0.3368], ["C", "2i", 0.3469, 0.3741, 0.3202], ["C", "2i", 0.3645, 0.796, 0.2451], ["C", "2i", 0.3834, 0.6581, 0.2254], ["H", "2i", 0.0985, 0.0035, 0.3569], ["H", "2i", 0.1323, 0.491, 0.917], ["H", "2i", 0.1495, 0.6752, 0.5881], ["H", "2i", 0.1941, 0.4253, 0.5548], ["H", "2i", 0.2291, 0.1824, 0.8295], ["H", "2i", 0.2684, 0.9339, 0.5028], ["H", "2i", 0.3621, 0.0198, 0.3281], ["H", "2i", 0.4112, 0.901, 0.1591], ["H", "2i", 0.4483, 0.6541, 0.1239], ["H", "2i", 0.4601, 0.2816, 0.1894], ["O", "2i", 0.1057, 0.6553, 0.9167], ["O", "2i", 0.1436, 0.3854, 0.9114], ["O", "2i", 0.1658, 0.9377, 0.666], ["O", "2i", 0.3062, 0.2513, 0.4169], ["O", "2i", 0.453, 0.8832, 0.8196], ["O", "2i", 0.4237, 0.3874, 0.189], ["N", "2i", 0.255, 0.9475, 0.3912]], "relaxed_in": "r²SCAN+rVV10", "starting_structure": "a measured one from the Crystallography Open Database"}, "values": {"sites": {"C1": {"Vzz_1e21_V_per_m2": 2.16, "asymmetry": 0.57}, "C2": {"Vzz_1e21_V_per_m2": 3.63, "asymmetry": 0.75}, "C3": {"Vzz_1e21_V_per_m2": 2.93, "asymmetry": 0.17}, "C4": {"Vzz_1e21_V_per_m2": 3.13, "asymmetry": 0.13}, "C5": {"Vzz_1e21_V_per_m2": 2.58, "asymmetry": 0.19}, "C6": {"Vzz_1e21_V_per_m2": 3.44, "asymmetry": 0.06}, "C7": {"Vzz_1e21_V_per_m2": 3.81, "asymmetry": 0.18}, "C8": {"Vzz_1e21_V_per_m2": -3.32, "asymmetry": 0.17}, "C9": {"Vzz_1e21_V_per_m2": 2.13, "asymmetry": 0.63}, "C10": {"Vzz_1e21_V_per_m2": 3.56, "asymmetry": 0.85}, "C11": {"Vzz_1e21_V_per_m2": 2.66, "asymmetry": 0.21}, "C12": {"Vzz_1e21_V_per_m2": 3.54, "asymmetry": 0.13}, "H1": {"Vzz_1e21_V_per_m2": 2.03, "asymmetry": 0.04, "isotope": "2H", "quadrupole_coupling_size_MHz": 0.14, "highest_NQR_line_MHz": 0.107}, "H2": {"Vzz_1e21_V_per_m2": 2.18, "asymmetry": 0.17, "isotope": "2H", "quadrupole_coupling_size_MHz": 0.151, "highest_NQR_line_MHz": 0.119}, "H3": {"Vzz_1e21_V_per_m2": 2.82, "asymmetry": 0.08, "isotope": "2H", "quadrupole_coupling_size_MHz": 0.195, "highest_NQR_line_MHz": 0.15}, "H4": {"Vzz_1e21_V_per_m2": 2.87, "asymmetry": 0.03, "isotope": "2H", "quadrupole_coupling_size_MHz": 0.198, "highest_NQR_line_MHz": 0.151}, "H5": {"Vzz_1e21_V_per_m2": 2.83, "asymmetry": 0.06, "isotope": "2H", "quadrupole_coupling_size_MHz": 0.196, "highest_NQR_line_MHz": 0.15}, "H6": {"Vzz_1e21_V_per_m2": 2.36, "asymmetry": 0.06, "isotope": "2H", "quadrupole_coupling_size_MHz": 0.163, "highest_NQR_line_MHz": 0.125}, "H7": {"Vzz_1e21_V_per_m2": 2.65, "asymmetry": 0.04, "isotope": "2H", "quadrupole_coupling_size_MHz": 0.183, "highest_NQR_line_MHz": 0.139}, "H8": {"Vzz_1e21_V_per_m2": 2.8, "asymmetry": 0.06, "isotope": "2H", "quadrupole_coupling_size_MHz": 0.194, "highest_NQR_line_MHz": 0.148}, "H9": {"Vzz_1e21_V_per_m2": 2.82, "asymmetry": 0.04, "isotope": "2H", "quadrupole_coupling_size_MHz": 0.195, "highest_NQR_line_MHz": 0.148}, "H10": {"Vzz_1e21_V_per_m2": 2.72, "asymmetry": 0.1, "isotope": "2H", "quadrupole_coupling_size_MHz": 0.188, "highest_NQR_line_MHz": 0.146}, "O1": {"Vzz_1e21_V_per_m2": -13.1, "asymmetry": 0.35, "isotope": "17O", "quadrupole_coupling_size_MHz": 8.14, "highest_NQR_line_MHz": 2.38}, "O2": {"Vzz_1e21_V_per_m2": 12.2, "asymmetry": 0.1, "isotope": "17O", "quadrupole_coupling_size_MHz": 7.57, "highest_NQR_line_MHz": 2.27}, "O3": {"Vzz_1e21_V_per_m2": -10.6, "asymmetry": 0.75, "isotope": "17O", "quadrupole_coupling_size_MHz": 6.58, "highest_NQR_line_MHz": 1.81}, "O4": {"Vzz_1e21_V_per_m2": -14.5, "asymmetry": 0.1, "isotope": "17O", "quadrupole_coupling_size_MHz": 9.0, "highest_NQR_line_MHz": 2.7}, "O5": {"Vzz_1e21_V_per_m2": -12.6, "asymmetry": 0.59, "isotope": "17O", "quadrupole_coupling_size_MHz": 7.78, "highest_NQR_line_MHz": 2.2}, "O6": {"Vzz_1e21_V_per_m2": 12.7, "asymmetry": 0.28, "isotope": "17O", "quadrupole_coupling_size_MHz": 7.87, "highest_NQR_line_MHz": 2.33}, "N": {"Vzz_1e21_V_per_m2": 2.98, "asymmetry": 0.21, "Vzz_axis": "towards a neighbouring C", "isotope": "14N", "quadrupole_coupling_size_MHz": 1.47, "highest_NQR_line_MHz": 1.18}}}, "ground_state": {"method": "r²SCAN+rVV10", "program": "dft", "energy_above_hull_meV_per_atom": 168, "magnetic_order": "none"}, "notes_on_the_results": {"notes": ["By Löwdin's projections, N's p orbital along the axis of Vzz holds 1.25 electrons, and the two across it 1.43 each on average. These counts move charge from anions to cations, so they compare only between sites with like neighbours, and to about 0.03 electron. In our tests an imbalance of under 0.2 electron followed the gradient poorly.", "Where the asymmetry is near 1, Vzz's sign and axis say little.", "The remaining notes are on the crystal's structure and ground state.", "Its volume ends 6% smaller than in the measured structure from which it began. The calculation leaves out thermal and zero-point expansion."]}, "run_times": {"this_property": ["r²SCAN+rVV10 single point with electric field gradients (58 atoms, 80 k-points): 34 s on 16 vCPUs (Intel Xeon).", "r²SCAN+rVV10 single point (58 atoms, 80 k-points): 43 s on 16 vCPUs (AMD EPYC).", "Together these used 21 vCPU-minutes."]}}